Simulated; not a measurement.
{"formula": "Ag4Ga2Al", "space_group": "P-1", "property": "orbital make-up of the electronic states", "method": {"name": "r²SCAN, with Löwdin's projections of the states", "program": "our DFT code", "known_error": "In our tests on 61 crystals, our DFT code and VASP agreed within 0.05 eV on a centre and 1 point on a share nine times in ten, but another choice of orbitals often changes a share by 10 to 60% of itself, and typically moves a centre by 0.1 eV, or by 0.3 for an early metal's d and 0.7 for a metal's p."}, "notes": ["Our DFT code projects the states on free atoms' orbitals, made orthogonal by Löwdin's method, and our own script averages over energy, so counts and shares are approximate.", "A shell's centre is the mean energy of the middle 80% of its filled states, over all its element's atoms, and its marks are the means around their 10% and 90% points. Its count includes its share of the bonds, so a formally empty shell has one too.", "Energies are from the Fermi level, and states are counted down to −12 eV, or −17 for Ga 4s, Ga 4p and Al 3p. A shell may have gaps between its marks, so its centre is a mean and needn't be a level. Weight in a distant band can pull a mark far out, and the centre too.", "Densities of states are of both spins, and are converged to about 5%, except beside narrow peaks and in dips. Those at the Fermi level are averaged over about 0.1 eV, so beside a steep edge they take in its tail.", "The rest of the states lies in shells that aren't named, such as most elements' outer s, or in no orbital, as between the atoms. Most metals' empty p shells aren't projected on, so their neighbours' counts and shares take in part of that weight."], "values": {"filled_shells": {"Ag 4d": {"electrons_per_atom": 9.8, "centre_eV": -5.45, "lower_mark_eV": -6.7, "upper_mark_eV": -4.1}, "Ga 4s": {"electrons_per_atom": 1.3, "centre_eV": -6.28, "lower_mark_eV": -9.7, "upper_mark_eV": -1.2}, "Ga 4p": {"electrons_per_atom": 2.4, "centre_eV": -3.84, "lower_mark_eV": -7.8, "upper_mark_eV": -0.7}, "Al 3p": {"electrons_per_atom": 2.3, "centre_eV": -4.05, "lower_mark_eV": -8.2, "upper_mark_eV": -0.7}}, "states_at_the_fermi_level_per_eV_per_atom": 0.25, "mean_states_per_eV_per_atom_in_ranges_from_the_fermi_level": {"−1.5 to 0 eV": 0.3, "−0.3 to 0 eV": 0.26, "0 to 0.3 eV": 0.26, "0 to 1.5 eV": 0.29}, "shares_at_the_fermi_level_percent": {"Ga 4p": 36, "Al 3p": 18, "Ga 4s": 12, "Ag 4d": 11, "the rest": 24}, "states_at_the_fermi_level_per_eV_per_atom_of_its_element": {"Ag 4d": 0.05, "Ga 4s": 0.1, "Ga 4p": 0.31, "Al 3p": 0.31}}, "structure": {"cell": {"a": 4.855, "b": 5.073, "c": 5.063, "alpha": 103.51, "beta": 97.57, "gamma": 100.15}, "sites": [["Ag", "2i", 0.282, 0.1451, 0.5693], ["Ag", "2i", 0.4248, 0.7174, 0.8577], ["Ga", "2i", 0.1451, 0.5751, 0.2801], ["Al", "1a", 0, 0, 0]], "relaxed_in": "r²SCAN", "starting_structure": "a calculated one from the Alexandria database"}, "ground_state": {"method": "r²SCAN", "program": "our DFT code", "energy_above_hull_meV_per_atom": 70, "magnetic_order": "none"}, "notes_on_the_results": {"notes": ["Within 1.5 eV of the Fermi level the density of states, per eV and atom and averaged over about 0.1 eV, is highest (0.35) at −1.35 eV. Within 1.5 eV of the Fermi level it is lowest (0.24) at −0.05 eV."]}, "run_times": {"this_property": ["Our DFT code, r²SCAN single point with density of states (7 atoms, 8×8×8 k-mesh, 14×14×14 k-mesh for the density of states): 42 s on 16 vCPUs (AMD EPYC)."]}}